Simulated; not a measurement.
{"formula": "Ge3Si", "space_group": "P-4m2", "property": "core-level shift in X-ray photoemission", "of": {"line": "Ge 3d", "reference": "germanium, in space group 227"}, "method": {"name": "r²SCAN without spin–orbit coupling, with a core electron taken out of one atom in a supercell of 32 atoms, and the valence electrons relaxed (ΔSCF). Our own script subtracts the reference crystal's result", "program": "VASP 6.6.1, with our DFT code and pydefect 0.10.1 for a charged supercell's images", "known_error": "In our tests on 31 lines of mostly covalent crystals with a gap and no oxygen or halogen, it missed the measured shifts by 0.3 eV on average, usually too high, and by about 0.9 in diamond, AlN and ZnS, while in ionic oxides most shifts were about 1 eV too high."}, "notes": ["The hole leaves the supercell charged. The screening part includes a correction of +0.16 eV for its periodic images, with the electrons' permittivity of 14.6 to 14.7 that our DFT code gives in r²SCAN.", "Counted from the valence band's top, as the known error's measurements of such crystals are too, a shift tells as much of that top as of the atom's charge. Counted from the Fermi level, as most spectra are, the line would lie higher by up to that top's real distance from the conduction band. The top is r²SCAN's, whose error differs between kinds of state, so a small shift between two crystals with unlike tops may be the functional's.", "The reference is counted from its valence band's top, so the shift is higher than it would be from its Fermi level, by up to its gap. The reference's hole is corrected for its periodic images, and that is subtracted with it.", "The sites of Ge are numbered as the structure lists them, and a value without a site is the mean over its atoms.", "A positive shift is a higher binding energy than the reference's. The initial-state part is from the level's depth in the ground state, and the screening part is positive where the hole is screened less well than in the reference. Satellites, vibrations and surfaces are left out.", "The level's depth is from the crystal's own cell, and the screening part from two runs of the supercell with the same settings, with the hole and without. There the hole's atom is a species of its own, and the others may have softer PAW files.", "The reference was calculated at its measured structure."], "structure": {"cell": {"a": 3.967, "c": 5.604}, "sites": [["Ge", "1a", 0, 0, 0], ["Ge", "2g", 0, 0.5, 0.2557], ["Si", "1c", 0.5, 0.5, 0.5]], "relaxed_in": "r²SCAN", "starting_structure": "an ordered model of a disordered alloy, made by putting other elements into a structure from the Materials Project or the Crystallography Open Database and relaxing it with the learned potential PET-OMat"}, "values": {"binding_energy_from_the_valence_band_top_eV": 29.23, "binding_energy_shift_eV": -0.13, "initial_state_part_eV": -0.18, "screening_part_eV": 0.06, "binding_energy_from_the_valence_band_top_by_site_eV": {"Ge1": 29.26, "Ge2": 29.22}, "binding_energy_shift_by_site_eV": {"Ge1": -0.1, "Ge2": -0.14}, "initial_state_part_by_site_eV": {"Ge1": -0.13, "Ge2": -0.21}, "screening_part_by_site_eV": {"Ge1": 0.03, "Ge2": 0.07}, "counted_from": "the valence band's top", "reference_counted_from": "the valence band's top"}, "ground_state": {"method": "r²SCAN", "program": "our DFT code", "energy_above_hull_meV_per_atom": 8, "magnetic_order": "none"}, "notes_on_the_results": {"notes": ["The remaining notes are on the crystal's structure and ground state.", "At its size, the gap in r²SCAN is typically 20 to 40% too narrow, by our tests, and can be under half the real one."]}, "run_times": {"this_property": ["Our DFT code, r²SCAN DFPT permittivity and Born charges with their ground state, 2 runs: 6 s (2 atoms, 9×9×9 k-mesh, further k-points of its own for the field's response) and 53 s (4 atoms, 392 k-points, 2,304-point k-mesh for the density and further k-points of its own for the field's response) on 4 vCPUs (AMD EPYC).", "pydefect, image-charge correction, 2 runs: 2 to 3 s each on 4 vCPUs (AMD EPYC).", "Its runs, timed or not, include those on its reference."]}}